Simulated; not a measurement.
{"formula": "CrSbTe4", "space_group": "C2/m", "property": "plasma frequency and Fermi velocity", "method": {"name": "r²SCAN+rVV10", "program": "The DFT code and BoltzTraP2 26.3.1", "known_error": "In our tests on 28 metals, its plasma frequencies missed the measured ones by 13% in the median and were mostly too high, most of all in the magnets Fe and FeSn, at 1.7 and 2.6 times the measured."}, "notes": ["BoltzTraP2 interpolated the bands from 1208 irreducible k-points. The sums over the Fermi surface are at 300 K, without spin–orbit coupling. The plasma frequency is Drude's, unscreened. All electrons are taken to have one mean free path λ, which isn't calculated. Correlations that make electrons heavier are left out.", "These are the figures of the magnetic order that is given, and can change much with that order.", "The remaining notes are on the crystal's structure and ground state.", "r²SCAN+rVV10 can give a metal moments that are too large, or that the real one lacks, and can choose the wrong order."], "structure": {"cell": {"a": 13.633, "b": 4.036, "c": 7.264, "beta": 119.93}, "sites": [["Cr", "2a", 0, 0, 0], ["Sb", "2d", 0, 0.5, 0.5], ["Te", "4i", 0.1409, 0, 0.8303], ["Te", "4i", 0.3727, 0, 0.7314]], "relaxed_in": "r²SCAN+rVV10", "starting_structure": "a calculated one from the Alexandria database"}, "values": {"plasma_frequency_eV": 2.57, "rms_fermi_velocity_1e5_m_per_s": 3.72, "resistivity_times_mean_free_path_1e-16_ohm_m2": 31.6, "lowest_plasma_frequency_eV": 1.82, "highest_plasma_frequency_eV": 3.01, "resistivity_times_mean_free_path_along_best_axis_1e-16_ohm_m2": 24.6, "resistivity_times_mean_free_path_along_worst_axis_1e-16_ohm_m2": 57.6}, "ground_state": {"method": "r²SCAN+rVV10", "program": "dft", "energy_above_hull_meV_per_atom": 41, "magnetic_order": "antiferromagnetic"}, "notes_on_the_results": {"notes": ["The plasma frequency is 3.01 eV along b, 2.72 at 28° from the normal to the ab plane and 1.82 at 8° from [10−1], with a root mean square of 2.57. On their own k-mesh, these sums have 0.53 states per eV and atom at the Fermi level.", "The resistivity times λ is 24.6 × 10⁻¹⁶ Ω m² along b, 27.2 at 27° from [101] and 57.6 at 10° from [10−1], with a harmonic mean of 31.6."]}, "run_times": {"this_property": ["r²SCAN+rVV10 single point with band energies, 8 runs (12 atoms, 240 k-points, spin-polarised): from 24 s (bands at 64 k-points) to 75 s (bands at 604 k-points) on 16 vCPUs (AMD EPYC), summing to 7.2 min.", "BoltzTraP2, band interpolation and Boltzmann transport, 4 runs (12 atoms): from 4 s (12 bands, 64 irreducible k-points) to 10 s (14 bands, 1,208 irreducible k-points) on 4 vCPUs (AMD EPYC), summing to 23 s.", "Together these used 1.9 vCPU-hours."]}}